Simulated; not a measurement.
{"series": "dissociative adsorption, as the crystal changes (reaction: Bi(CH₃)₃(g) → Bi(CH₃)₂* + CH₃*; face: (110); cover of the other sites: none; site: two bonded surface atoms)", "what_changes": "the crystal", "about": "These values are gathered from the members' own records, and the series may have further members that aren't given here. A pair of members is compared in the methods that have both. The methods disagree on it if two put it in opposite orders, each by more than any stated margin, and it's otherwise too close to tell if one is within that margin. Signs are counted likewise. A percentage is null where the mean size is within the margin. Agreement between methods doesn't show that they're right.", "quantities": [{"quantity": "the barrier from the lowest earlier minimum on the surface to the saddle, in eV", "methods_and_checks": ["Plane-wave PAW DFT on slabs in the DFT code, with no zero-point terms. A learned potential proposed the structures, r²SCAN+rVV10 converged them, and any other method is a single point on those. This sort of step missed our check against measurements. Against 3 measured activation energies of hydrides' and HCl's sticking on Si(001) and Ge(001), with zero-point terms added and the lowest of our mechanisms for each, r²SCAN+rVV10 was off by 0.33 eV on average (98% of their mean size), and too low in each. On the same structures the error was 0.26 eV (77%) in HSE06-D3(BJ), 0.21 eV (62%) in rev-vdW-DF2, 0.19 eV (57%) in RPBE. An apparent activation energy of sticking is only a rough measure of the saddle's energy from the gas. RPBE has no dispersion term, so can put a state that dispersion binds, as it does a large adsorbed molecule, far too high. The methods' agreement is therefore also counted without it."], "members": [{"member": "GaAs, at two bonded surface atoms (bare Ga and bare As)", "r²SCAN+rVV10": 1.19, "HSE06-D3(BJ)": 1.28, "rev-vdW-DF2": 1.17, "RPBE": 1.19}, {"member": "GaSb, at two bonded surface atoms (bare Ga and bare Sb)", "note": "Its own record lists a doubt.", "r²SCAN+rVV10": 1.31, "HSE06-D3(BJ)": 1.4, "rev-vdW-DF2": 1.25, "RPBE": 1.27}, {"member": "InAs, at two bonded surface atoms (bare In and bare As)", "note": "Its own record lists a doubt.", "r²SCAN+rVV10": 1.38, "HSE06-D3(BJ)": 1.48, "rev-vdW-DF2": 1.33, "RPBE": 1.32}], "agreement": {"margin": 0.03, "all methods but RPBE": {"on_each_member's_sign": {"agree": 3, "disagree": 0}, "on_each_pair's_order": {"agree": 3, "disagree": 0}}, "all methods": {"on_each_member's_sign": {"agree": 3, "disagree": 0}, "on_each_pair's_order": {"agree": 3, "disagree": 0}}, "HSE06-D3(BJ) against r²SCAN+rVV10": {"on_each_member's_sign": {"agree": 3, "disagree": 0}, "on_each_pair's_order": {"agree": 3, "disagree": 0}, "mean_difference": 0.0933, "mean_absolute_difference_as_percent_of_the_mean_size": 7.2, "mean_absolute_difference_in_changes_between_members_as_percent_of_their_mean_size": 5.3}, "rev-vdW-DF2 against r²SCAN+rVV10": {"on_each_member's_sign": {"agree": 3, "disagree": 0}, "on_each_pair's_order": {"agree": 3, "disagree": 0}, "mean_difference": -0.0433, "mean_absolute_difference_as_percent_of_the_mean_size": 3.4, "mean_absolute_difference_in_changes_between_members_as_percent_of_their_mean_size": 21.1}, "RPBE against r²SCAN+rVV10": {"on_each_member's_sign": {"agree": 3, "disagree": 0}, "on_each_pair's_order": {"agree": 3, "disagree": 0}, "mean_difference": -0.0333, "mean_absolute_difference_as_percent_of_the_mean_size": 2.6, "mean_absolute_difference_in_changes_between_members_as_percent_of_their_mean_size": 31.6}}}, {"quantity": "the largest rise on the whole way from the reactants to the products, any desorption included, in eV", "methods_and_checks": ["Plane-wave PAW DFT on slabs in the DFT code, with no zero-point terms. A learned potential proposed the structures, r²SCAN+rVV10 converged them, and any other method is a single point on those. This sort of step missed our check against measurements. Against 3 measured activation energies of hydrides' and HCl's sticking on Si(001) and Ge(001), with zero-point terms added and the lowest of our mechanisms for each, r²SCAN+rVV10 was off by 0.33 eV on average (98% of their mean size), and too low in each. On the same structures the error was 0.26 eV (77%) in HSE06-D3(BJ), 0.21 eV (62%) in rev-vdW-DF2, 0.19 eV (57%) in RPBE. An apparent activation energy of sticking is only a rough measure of the saddle's energy from the gas. RPBE has no dispersion term, so can put a state that dispersion binds, as it does a large adsorbed molecule, far too high. The methods' agreement is therefore also counted without it."], "members": [{"member": "GaAs, at two bonded surface atoms (bare Ga and bare As)", "r²SCAN+rVV10": 1.19, "HSE06-D3(BJ)": 1.28, "rev-vdW-DF2": 1.17, "RPBE": 1.24}, {"member": "GaSb, at two bonded surface atoms (bare Ga and bare Sb)", "note": "Its own record lists a doubt.", "r²SCAN+rVV10": 1.31, "HSE06-D3(BJ)": 1.4, "rev-vdW-DF2": 1.25, "RPBE": 1.34}, {"member": "InAs, at two bonded surface atoms (bare In and bare As)", "note": "Its own record lists a doubt.", "r²SCAN+rVV10": 1.38, "HSE06-D3(BJ)": 1.48, "rev-vdW-DF2": 1.33, "RPBE": 1.37}], "agreement": {"margin": 0.03, "all methods but RPBE": {"on_each_member's_sign": {"agree": 3, "disagree": 0}, "on_each_pair's_order": {"agree": 3, "disagree": 0}}, "all methods": {"on_each_member's_sign": {"agree": 3, "disagree": 0}, "on_each_pair's_order": {"agree": 2, "disagree": 0, "too_close_to_tell": 1}}, "HSE06-D3(BJ) against r²SCAN+rVV10": {"on_each_member's_sign": {"agree": 3, "disagree": 0}, "on_each_pair's_order": {"agree": 3, "disagree": 0}, "mean_difference": 0.0933, "mean_absolute_difference_as_percent_of_the_mean_size": 7.2, "mean_absolute_difference_in_changes_between_members_as_percent_of_their_mean_size": 5.3}, "rev-vdW-DF2 against r²SCAN+rVV10": {"on_each_member's_sign": {"agree": 3, "disagree": 0}, "on_each_pair's_order": {"agree": 3, "disagree": 0}, "mean_difference": -0.0433, "mean_absolute_difference_as_percent_of_the_mean_size": 3.4, "mean_absolute_difference_in_changes_between_members_as_percent_of_their_mean_size": 21.1}, "RPBE against r²SCAN+rVV10": {"on_each_member's_sign": {"agree": 3, "disagree": 0}, "on_each_pair's_order": {"agree": 2, "disagree": 0, "too_close_to_tell": 1}, "mean_difference": 0.0233, "mean_absolute_difference_as_percent_of_the_mean_size": 2.3, "mean_absolute_difference_in_changes_between_members_as_percent_of_their_mean_size": 31.6}}}, {"quantity": "the saddle's energy from the gas, in eV", "methods_and_checks": ["Plane-wave PAW DFT on slabs in the DFT code, with no zero-point terms. A learned potential proposed the structures, r²SCAN+rVV10 converged them, and any other method is a single point on those. This sort of step missed our check against measurements. Against 3 measured activation energies of hydrides' and HCl's sticking on Si(001) and Ge(001), with zero-point terms added and the lowest of our mechanisms for each, r²SCAN+rVV10 was off by 0.33 eV on average (98% of their mean size), and too low in each. On the same structures the error was 0.26 eV (77%) in HSE06-D3(BJ), 0.21 eV (62%) in rev-vdW-DF2, 0.19 eV (57%) in RPBE. An apparent activation energy of sticking is only a rough measure of the saddle's energy from the gas. RPBE has no dispersion term, so can put a state that dispersion binds, as it does a large adsorbed molecule, far too high. The methods' agreement is therefore also counted without it."], "members": [{"member": "GaAs, at two bonded surface atoms (bare Ga and bare As)", "r²SCAN+rVV10": 0.29, "HSE06-D3(BJ)": 0.1, "rev-vdW-DF2": 0.45, "RPBE": 1.24}, {"member": "GaSb, at two bonded surface atoms (bare Ga and bare Sb)", "note": "Its own record lists a doubt.", "r²SCAN+rVV10": 0.45, "HSE06-D3(BJ)": 0.25, "rev-vdW-DF2": 0.57, "RPBE": 1.34}, {"member": "InAs, at two bonded surface atoms (bare In and bare As)", "note": "Its own record lists a doubt.", "r²SCAN+rVV10": 0.54, "HSE06-D3(BJ)": 0.38, "rev-vdW-DF2": 0.65, "RPBE": 1.37}], "agreement": {"margin": 0.03, "all methods but RPBE": {"on_each_member's_sign": {"agree": 3, "disagree": 0}, "on_each_pair's_order": {"agree": 3, "disagree": 0}}, "all methods": {"on_each_member's_sign": {"agree": 3, "disagree": 0}, "on_each_pair's_order": {"agree": 2, "disagree": 0, "too_close_to_tell": 1}}, "HSE06-D3(BJ) against r²SCAN+rVV10": {"on_each_member's_sign": {"agree": 3, "disagree": 0}, "on_each_pair's_order": {"agree": 3, "disagree": 0}, "mean_difference": -0.183, "mean_absolute_difference_as_percent_of_the_mean_size": 43.0, "mean_absolute_difference_in_changes_between_members_as_percent_of_their_mean_size": 16.0}, "rev-vdW-DF2 against r²SCAN+rVV10": {"on_each_member's_sign": {"agree": 3, "disagree": 0}, "on_each_pair's_order": {"agree": 3, "disagree": 0}, "mean_difference": 0.13, "mean_absolute_difference_as_percent_of_the_mean_size": 30.5, "mean_absolute_difference_in_changes_between_members_as_percent_of_their_mean_size": 20.0}, "RPBE against r²SCAN+rVV10": {"on_each_member's_sign": {"agree": 3, "disagree": 0}, "on_each_pair's_order": {"agree": 2, "disagree": 0, "too_close_to_tell": 1}, "mean_difference": 0.89, "mean_absolute_difference_as_percent_of_the_mean_size": 208.6, "mean_absolute_difference_in_changes_between_members_as_percent_of_their_mean_size": 48.0}}}, {"quantity": "the adsorption energy, in eV", "methods_and_checks": ["Plane-wave PAW DFT on slabs in the DFT code, with no zero-point terms. A learned potential proposed the structures, r²SCAN+rVV10 converged them, and any other method is a single point on those. This sort of step missed our check against measurements. Against 3 measured activation energies of hydrides' and HCl's sticking on Si(001) and Ge(001), with zero-point terms added and the lowest of our mechanisms for each, r²SCAN+rVV10 was off by 0.33 eV on average (98% of their mean size), and too low in each. On the same structures the error was 0.26 eV (77%) in HSE06-D3(BJ), 0.21 eV (62%) in rev-vdW-DF2, 0.19 eV (57%) in RPBE. An apparent activation energy of sticking is only a rough measure of the saddle's energy from the gas. RPBE has no dispersion term, so can put a state that dispersion binds, as it does a large adsorbed molecule, far too high. The methods' agreement is therefore also counted without it."], "members": [{"member": "GaAs, at two bonded surface atoms (bare Ga and bare As)", "r²SCAN+rVV10": -0.91, "HSE06-D3(BJ)": -1.18, "rev-vdW-DF2": -0.72, "RPBE": 0.05}, {"member": "GaSb, at two bonded surface atoms (bare Ga and bare Sb)", "note": "Its own record lists a doubt.", "r²SCAN+rVV10": -0.86, "HSE06-D3(BJ)": -1.15, "rev-vdW-DF2": -0.68, "RPBE": 0.07}, {"member": "InAs, at two bonded surface atoms (bare In and bare As)", "note": "Its own record lists a doubt.", "r²SCAN+rVV10": -0.84, "HSE06-D3(BJ)": -1.1, "rev-vdW-DF2": -0.68, "RPBE": 0.05}], "agreement": {"margin": 0.03, "all methods but RPBE": {"on_each_member's_sign": {"agree": 3, "disagree": 0}, "on_each_pair's_order": {"agree": 1, "disagree": 0, "too_close_to_tell": 2}}, "all methods": {"on_each_member's_sign": {"agree": 0, "disagree": 3}, "on_each_pair's_order": {"agree": 0, "disagree": 0, "too_close_to_tell": 3}}, "HSE06-D3(BJ) against r²SCAN+rVV10": {"on_each_member's_sign": {"agree": 3, "disagree": 0}, "on_each_pair's_order": {"agree": 1, "disagree": 0, "too_close_to_tell": 2}, "mean_difference": -0.273, "mean_absolute_difference_as_percent_of_the_mean_size": 31.4, "mean_absolute_difference_in_changes_between_members_as_percent_of_their_mean_size": 42.9}, "rev-vdW-DF2 against r²SCAN+rVV10": {"on_each_member's_sign": {"agree": 3, "disagree": 0}, "on_each_pair's_order": {"agree": 2, "disagree": 0, "too_close_to_tell": 1}, "mean_difference": 0.177, "mean_absolute_difference_as_percent_of_the_mean_size": 20.3, "mean_absolute_difference_in_changes_between_members_as_percent_of_their_mean_size": 42.9}, "RPBE against r²SCAN+rVV10": {"on_each_member's_sign": {"agree": 0, "disagree": 3}, "on_each_pair's_order": {"agree": 0, "disagree": 0, "too_close_to_tell": 3}, "mean_difference": 0.927, "mean_absolute_difference_as_percent_of_the_mean_size": 106.5, "mean_absolute_difference_in_changes_between_members_as_percent_of_their_mean_size": 100.0}}}, {"quantity": "the reaction energy, in eV", "methods_and_checks": ["Plane-wave PAW DFT on slabs in the DFT code, with no zero-point terms. A learned potential proposed the structures, r²SCAN+rVV10 converged them, and any other method is a single point on those. This sort of step missed our check against measurements. Against 3 measured activation energies of hydrides' and HCl's sticking on Si(001) and Ge(001), with zero-point terms added and the lowest of our mechanisms for each, r²SCAN+rVV10 was off by 0.33 eV on average (98% of their mean size), and too low in each. On the same structures the error was 0.26 eV (77%) in HSE06-D3(BJ), 0.21 eV (62%) in rev-vdW-DF2, 0.19 eV (57%) in RPBE. An apparent activation energy of sticking is only a rough measure of the saddle's energy from the gas. RPBE has no dispersion term, so can put a state that dispersion binds, as it does a large adsorbed molecule, far too high. The methods' agreement is therefore also counted without it."], "members": [{"member": "GaAs, at two bonded surface atoms (bare Ga and bare As)", "r²SCAN+rVV10": -1.6, "HSE06-D3(BJ)": -1.96, "rev-vdW-DF2": -1.36, "RPBE": -0.39}, {"member": "GaSb, at two bonded surface atoms (bare Ga and bare Sb)", "note": "Its own record lists a doubt.", "r²SCAN+rVV10": -1.52, "HSE06-D3(BJ)": -1.9, "rev-vdW-DF2": -1.29, "RPBE": -0.41}, {"member": "InAs, at two bonded surface atoms (bare In and bare As)", "note": "Its own record lists a doubt.", "r²SCAN+rVV10": -1.28, "HSE06-D3(BJ)": -1.61, "rev-vdW-DF2": -1.08, "RPBE": -0.2}], "agreement": {"margin": 0.03, "all methods but RPBE": {"on_each_member's_sign": {"agree": 3, "disagree": 0}, "on_each_pair's_order": {"agree": 3, "disagree": 0}}, "all methods": {"on_each_member's_sign": {"agree": 3, "disagree": 0}, "on_each_pair's_order": {"agree": 2, "disagree": 0, "too_close_to_tell": 1}}, "HSE06-D3(BJ) against r²SCAN+rVV10": {"on_each_member's_sign": {"agree": 3, "disagree": 0}, "on_each_pair's_order": {"agree": 3, "disagree": 0}, "mean_difference": -0.357, "mean_absolute_difference_as_percent_of_the_mean_size": 24.3, "mean_absolute_difference_in_changes_between_members_as_percent_of_their_mean_size": 15.6}, "rev-vdW-DF2 against r²SCAN+rVV10": {"on_each_member's_sign": {"agree": 3, "disagree": 0}, "on_each_pair's_order": {"agree": 3, "disagree": 0}, "mean_difference": 0.223, "mean_absolute_difference_as_percent_of_the_mean_size": 15.2, "mean_absolute_difference_in_changes_between_members_as_percent_of_their_mean_size": 12.5}, "RPBE against r²SCAN+rVV10": {"on_each_member's_sign": {"agree": 3, "disagree": 0}, "on_each_pair's_order": {"agree": 2, "disagree": 0, "too_close_to_tell": 1}, "mean_difference": 1.13, "mean_absolute_difference_as_percent_of_the_mean_size": 77.3, "mean_absolute_difference_in_changes_between_members_as_percent_of_their_mean_size": 40.6}}}]}